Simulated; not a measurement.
{"formula": "NiIrF6", "space_group": "R-3", "property": "band gap", "method": {"name": "HSE06, without phonons or spin–orbit coupling", "program": "dft", "known_error": "In our tests on 44 magnetic insulators of 3d metals, HSE06 missed the measured gap, mostly an edge of absorption, by 0.7 eV on average, and was usually too wide."}, "notes": ["The least direct gap is taken within one spin.", "HSE06's band edges were sought on its k-mesh, at points where the ground state's bands lie at or near their edges, and where its own levels pointed to a narrower gap. So a place that symmetry doesn't fix is usually taken from those bands, and is only rough.", "HSE06 can hold up moments and open a false gap in a compound that is really a metal, as many with one d electron or a mixed valence are.", "HSE06 with spin–orbit coupling isn't set up here for magnets.", "Spin–orbit coupling, which is left out, may change this gap.", "An atomic sphere holds only a third to three quarters of a 4d or 5d ion's spin.", "Coordinates of k are in the reciprocal axes of the conventional cell.", "The remaining notes are on the crystal's structure and ground state.", "r²SCAN+U can choose the wrong magnetic order, or give one to a crystal that really has none."], "caution": "The crystal's structure or ground state is in some doubt; see the notes after the results.", "structure": {"cell": {"a": 4.957, "c": 13.666}, "sites": [["Ni", "3a", 0, 0, 0], ["Ir", "3b", 0, 0, 0.5], ["F", "18f", 0.0082, 0.3559, 0.2499]], "relaxed_in": "r²SCAN+U (U = 2.4 eV on Ni)", "starting_structure": "a calculated one, made by putting other elements into a structure from the Materials Project or the Crystallography Open Database and relaxing it with the learned potential PET-OMat"}, "values": {"band_gap_eV": 2.12, "gap_type": "indirect, but nearly direct", "valence_top_at": "near k = (0.17, 0.01, 1.13)", "conduction_bottom_at": "zone-boundary point k = (0.5, 0, 0.5)", "least_direct_gap_eV": 2.14, "least_direct_gap_at": "zone-boundary point k = (0.5, 0, 0.5)", "band_gap_with_spin_orbit_eV": null, "sizes_of_the_largest_moments_within_atomic_spheres_μB": {"Ni": 1.77, "Ir": 0.56}}, "ground_state": {"method": "r²SCAN+U", "program": "dft", "energy_above_hull_meV_per_atom": 0, "band_gap_eV": 0.54, "magnetic_order": "ferromagnetic"}, "notes_on_the_results": {"notes": ["Both edges belong to the minority spin.", "The remaining notes are on the crystal's structure and ground state.", "The ground state leaves out spin–orbit coupling, which is strong on Ir, and can change or remove the moments, and with them the order and any gap.", "A further run with spin–orbit coupling ended with markedly other moments than the ground state's, which may or may not be the coupling's doing."]}, "run_times": {"this_property": ["HSE06 single point with band energies (8 atoms, 81 k-points, bands at 5 k-points, spin-polarised): 19 s on 16 vCPUs (AMD EPYC)."]}}